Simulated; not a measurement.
{"formula": "Y4ZnGe3", "space_group": "Pmm2", "property": "magnetic moments under pressure", "method": {"name": "r²SCAN, from cells of slightly less and more volume with the shape and atoms relaxed, at 0 K", "program": "dft", "known_error": "In our tests of r²SCAN on three strongly magnetic metals, the net moment's fall with pressure was within 12% of the measured one in two of them, but three times too small in YFe₂, and in 29 crystals whose d ln m/d ln V was 1 or more, another meta-GGA found no magnetic order in half, and typically differed by a factor of two in the rest."}, "caution": "The crystal's structure or ground state is in some doubt; see the notes after the results.", "structure": {"cell": {"a": 4.01, "b": 4.256, "c": 10.806}, "sites": [["Y", "1a", 0, 0, 0], ["Y", "1b", 0, 0.5, 0.4977], ["Y", "1c", 0.5, 0, 0.2757], ["Y", "1d", 0.5, 0.5, 0.7783], ["Zn", "1a", 0, 0, 0.7099], ["Ge", "1b", 0, 0.5, 0.2237], ["Ge", "1c", 0.5, 0, 0.5593], ["Ge", "1d", 0.5, 0.5, 0.0559]], "relaxed_in": "r²SCAN", "starting_structure": "a guess, made by putting other elements into a known structure and scaling its cell"}, "values": {"log_moment_slope_with_log_volume": -2.27, "hydrostatic_bulk_modulus_GPa": 79.3}, "ground_state": {"method": "r²SCAN", "program": "dft", "energy_above_hull_meV_per_atom": 62, "magnetic_order": "ferromagnetic", "kind_of_order_is_decided_in_this_method": false}, "notes_on_the_results": {"notes": ["With 2% less and more volume (steps of 0.02 in ln V), and the shape and atoms relaxed, in the same magnetic order, the pressure changes by +1.65 and −1.52 GPa, which is a bulk modulus of 79.3 GPa. Each 1% of volume changes a by 0.34%, b by 0.32% and c by 0.34%.", "The integral of the spin density's size, which is 0.10 μB per atom, changes by +4.46% when squeezed and by −4.62% when stretched, so d ln m/d ln V is −2.27. The net moment changes by +0.035 and −0.037 μB per formula unit.", "The remaining notes are on the crystal's structure and ground state.", "The magnetic order is undecided, since a rougher run with opposed spins, which are slight within the atomic spheres, ended near or below parallel spins and wasn't followed up. DFT often gives a metal weak moments that the real one lacks, so this one's may not be real."]}, "run_times": {"this_property": ["r²SCAN relaxation in a fixed cell, 8 runs (8 atoms, 486 k-points, spin-polarised): from 40 s (2 steps) to 3.1 min (3 steps) on 16 vCPUs, summing to 11 min."]}}